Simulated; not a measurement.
{"formula": "NiPdF5", "space_group": "P-1", "property": "band gap", "method": {"name": "HSE06, without phonons or spin–orbit coupling", "program": "dft", "known_error": "In our tests on 44 magnetic insulators of 3d metals, HSE06 missed the measured gap, mostly an edge of absorption, by 0.7 eV on average, and was usually too wide."}, "notes": ["Those differ slightly, which adds to the error of any difference between the runs, and can by itself fail a check.", "Whether the gap is direct is judged in the zone of the magnetic cell, which is twice as large as the crystal's primitive cell and folds its bands.", "Excitations within a partly filled d shell can absorb light far below this gap.", "The remaining notes are on the crystal's structure and ground state.", "r²SCAN+U can choose the wrong magnetic order, or give one to a crystal that really has none."], "caution": "The crystal's structure or ground state is in some doubt; see the notes after the results.", "values": {"band_gap_eV": 2.7, "gap_type": "indirect", "least_direct_gap_eV": 2.89, "sizes_of_the_largest_moments_within_atomic_spheres_μB": {"Ni": 1.74, "Pd": 0.59}}, "structure": {"cell": {"a": 5.02, "b": 5.338, "c": 7.66, "alpha": 71.6, "beta": 74.59, "gamma": 80.77}, "sites": [["Ni", "2i", 0.0338, 0.3891, 0.2163], ["Pd", "1a", 0, 0, 0], ["Pd", "1h", 0.5, 0.5, 0.5], ["F", "2i", 0.2008, 0.6563, 0.9612], ["F", "2i", 0.203, 0.2807, 0.7451], ["F", "2i", 0.2166, 0.7847, 0.5456], ["F", "2i", 0.2326, 0.0711, 0.1412], ["F", "2i", 0.3289, 0.4369, 0.3189]], "relaxed_in": "r²SCAN+U (U = 2.4 eV on Ni)", "starting_structure": "a calculated one from the Alexandria database"}, "ground_state": {"method": "r²SCAN+U", "program": "dft", "energy_above_hull_meV_per_atom": 82, "band_gap_eV": 1.12, "magnetic_order": "antiferromagnetic"}, "notes_on_the_results": {"notes": ["The remaining notes are on the crystal's structure and ground state.", "The crystal's relaxation moved far from the starting structure.", "The crystal's relaxation began in space group C2/c with 14 atoms in the primitive cell, and didn't keep that symmetry."]}, "run_times": {"this_property": ["HSE06 single point with band energies (28 atoms, 3×3×3 k-mesh, bands at 9 k-points, spin-polarised): 3.1 min on 16 vCPUs (Intel Xeon).", "PBEsol+U single point (28 atoms, 8 k-points, spin-polarised): 31 s on 4 vCPUs (Intel Xeon).", "PBEsol+U single point (28 atoms, 8 k-points, spin-polarised): 9 s on 16 vCPUs (Intel Xeon).", "PBEsol+U search for the lowest filling of the orbitals (28 atoms, 8 k-points, spin-polarised, light settings): 55 s on 4 vCPUs (Intel Xeon).", "HSE06 single point with band energies (28 atoms, 3×3×3 k-mesh, bands at 9 k-points, spin-polarised): 16 min on 16 vCPUs (Intel Xeon).", "Together these used 5.2 vCPU-hours."]}}